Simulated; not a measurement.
{"formula": "LiLuF4", "space_group": "I4_1/a", "property": "a first look at the mean thermal expansion and, from orthorhombic up, each axis's", "method": {"name": "quasi-harmonic phonons in a learned potential, starting from the crystal as relaxed in r²SCAN", "program": "the learned potential PET-MAD", "settings": {"potential": "PET-MAD"}, "run_in": "PET-MAD", "by_quantity": ["bulk modulus: PET-MAD, Reuss's bound at 300 K, on a structure that the potential relaxed and DFT didn't", "Grüneisen parameter: PET-MAD, quasi-harmonic to first order, on a structure that the potential relaxed and DFT didn't, at 300 K", "heat capacity: PET-MAD, quasi-harmonic to first order, at constant pressure, on a structure that the potential relaxed and DFT didn't, at 300 K", "linear thermal expansion: PET-MAD, quasi-harmonic to first order, on a structure that the potential relaxed and DFT didn't, at 300 K; a mean over directions", "mean linear thermal expansion: PET-MAD, quasi-harmonic to first order, on a structure that the potential relaxed and DFT didn't; a mean over directions"], "in_general": "The potential, not DFT, relaxes the crystal, whose phonons are calculated with it pulled and pushed. Grüneisen's relation gives the expansion, at the volume of 0 K. A potential's phonons can change erratically with strain. Which axis expands most is often wrong. The potential gives the forces and stresses. Our own scripts relax the crystal and take its compliance and force constants by finite differences, phonopy interpolates those, and the scripts sum over the modes.", "caveats": ["This first-order formula was chosen here over the full quasi-harmonic one because it matched measured expansions better, and this crystal may have been among those compared."]}, "caution": "Some of these results are doubtful; see the notes after them.", "values": {"mean_linear_thermal_expansion_at_300_K_by_a_learned_potential_in_10⁻⁶/K": 14.1, "mean_linear_thermal_expansion_from_300_to_1000_K_by_a_learned_potential_in_10⁻⁶/K": 16.6, "mean_Grüneisen_parameter_at_300_K_by_a_learned_potential": 1.14, "thermal_pressure_coefficient_at_300_K_by_a_learned_potential_in_MPa/K": 3.47, "Reuss_bulk_modulus_at_300_K_by_a_learned_potential_in_GPa": "79.9 (and 86.2 at 0 K without vibrations)", "heat_capacity_at_constant_pressure_at_300_K_by_a_learned_potential_in_J/(K·mol_of_atoms)": 21.4, "thermal_expansion_along_a_at_300_K_by_a_learned_potential_in_10⁻⁶/K": 12.9, "thermal_expansion_along_b_at_300_K_by_a_learned_potential_in_10⁻⁶/K": 12.9, "thermal_expansion_along_c_at_300_K_by_a_learned_potential_in_10⁻⁶/K": 16.4}, "structure": {"origin_choice": 2, "cell": {"a": 5.11, "c": 10.509}, "sites": [["Li", "4a", 0, 0.25, 0.125], ["Lu", "4b", 0, 0.25, 0.625], ["F", "16f", 0.1664, 0.033, 0.7943]], "relaxed_in": "r²SCAN", "starting_structure": "a guess, made by putting other elements into another crystal's structure, and relaxing or resizing it with learned potentials"}, "notes_on_the_results": {"notes": ["Thermal expansion, quasi-harmonic to first order, in the learned potential PET-MAD, which learned r²SCAN. The potential itself relaxed the crystal, to 11.40 Å³ per atom, and every value here is for that structure, which DFT didn't relax. The phonons are on a dense mesh, with the crystal pulled and pushed a little. The axes are those of its cell in I4_1/a, with a = 5.10 and c = 10.51 Å. The values along them are very unsure: the length of our pulls alone can part two equivalent directions by 10 × 10⁻⁶/K, as it did when hcp Zr was treated as orthorhombic. It leaves out electrons, spins, defects, melting and other changes of phase, and any anharmonicity beyond the modes' shift with strain.", "At 300 K the mean linear coefficient is 14.1 × 10⁻⁶/K: 12.9 across c and 16.4 along c. The mean coefficient is 4.0 at 100 K, 10.9 at 200 K, 15.6 at 400 K, 16.3 at 500 K, 17.0 at 700 K and 17.4 at 1000 K, and averages 16.6 from 300 to 1000 K. The modes and the stiffness are kept as at 0 K, so a real crystal's coefficient usually rises further when hot.", "At 300 K the coefficient is the mean Grüneisen parameter, 1.14, times the heat capacity, 3.04 J/(K cm³), over three times the bulk modulus, 82.0 GPa by Reuss's bound, all at the volume that zero-point motion gives at 0 K. The first two multiply to the thermal pressure coefficient, by which the pressure rises at fixed volume: 3.47 MPa/K.", "The lowest third of the modes, at 133 cm⁻¹ on average and with 54% of their kinetic energy on F, have a Grüneisen parameter of 0.43, and add 2.0 × 10⁻⁶/K to the mean coefficient. For the middle third (286 cm⁻¹, 82% on F) those are 1.35 and 5.6, and for the highest (419 cm⁻¹, 64% on F) 1.85 and 6.5.", "If the cell were held, the thermal pressure would grow by 3.25 across c and 4.17 along c, in MPa/K. The compliances that turn that into strain, at the volume of 0 K, are S₁₁ + S₁₂ = 7.18, S₁₃ = −2.50 and S₃₃ = 7.85 per TPa.", "Zero-point motion changes the static crystal's volume by +1.31%, and warming to 300 K by a further +0.65%. That takes the bulk modulus from the static crystal's 86.2 GPa to 79.9. The heat capacity at 300 K is 21.1 J/(K·mol of atoms) at constant volume, and 21.4 at constant pressure."], "on_the_method": {"caveats": ["The phonons are on a dense mesh, with the crystal pulled and pushed a little. The axes are those of its cell in I4_1/a, with a = 5.10 and c = 10.51 Å. The values along them are very unsure: the length of our pulls alone can part two equivalent directions by 10 × 10⁻⁶/K, as it did when hcp Zr was treated as orthorhombic. It leaves out electrons, spins, defects, melting and other changes of phase, and any anharmonicity beyond the modes' shift with strain."]}}, "run_times": {"this_calculation": ["The learned potential PET-MAD, relaxation (12 atoms): 13 s on 4 vCPUs (Intel Xeon).", "The learned potential PET-MAD, relaxation, and quasi-harmonic phonons in supercells (12-atom unit cell): 82 s on 4 vCPUs (Intel Xeon).", "Together these used 6.3 vCPU-minutes."]}}